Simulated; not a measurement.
{"formula": "Fr2KAl3F12", "space_group": "R-3m", "property": "refractive index and optical absorption", "method": {"name": "r²SCAN by independent particles, moved to HSE06's gap, without excitons, local fields, phonons or spin–orbit coupling", "program": "dft", "known_error": "In our tests on 54 crystals with direct gaps over 1.2 eV, it missed the refractive index measured below the gap by 3% on average, while Abbe numbers were about a quarter too high, and absorption near the edge was often only half the measured."}, "notes": ["The onsets rest on HSE06's gap, which is too narrow in such halides, and leave out excitons, which lower a real edge and so take back part of that error. In our tests on five, that gap lay from 1.5 eV under the measured edge of absorption to 0.3 above it.", "The remaining notes are on the crystal's structure and ground state.", "Nearly all the compounds of Fr from which the hull is built are copies of like elements' compounds, so a missing competing phase is likelier than usual.", "The gap of a halide in r²SCAN is typically 25 to 35% too narrow, by our tests."], "caution": "Some of these results are doubtful; see the notes after them.", "structure": {"cell": {"a": 7.084, "c": 19.149}, "sites": [["Fr", "6c", 0, 0, 0.3829], ["K", "3a", 0, 0, 0], ["Al", "9d", 0.5, 0, 0.5], ["F", "18h", 0.1241, 0.8759, 0.1617], ["F", "18h", 0.1576, 0.8424, 0.7418]], "relaxed_in": "r²SCAN", "starting_structure": "a guess, made by putting other elements into another crystal's structure, with its cell estimated from like compounds, by learned potentials and a fit to DFT's volumes"}, "values": {"refractive_index_at_long_wavelengths": 1.45, "electronic_permittivity": 2.12, "refractive_index_at_589_nm": 1.46, "birefringence_at_long_wavelengths": 0.003, "birefringence_at_589_nm": 0.003, "abbe_number": 110, "onset_of_direct_absorption_at_1_per_μm_eV": 9.19, "onset_above_band_gap_eV": 0.21, "onset_of_direct_absorption_at_10_per_μm_eV": 10.17, "direct_absorption_at_589_nm_per_μm": 0, "efficiency_of_an_ideal_solar_cell_0.5_μm_thick_by_direct_absorption_percent": 0.0}, "ground_state": {"method": "r²SCAN", "program": "dft", "energy_above_hull_meV_per_atom": 0, "magnetic_order": "none"}, "notes_on_the_results": {"notes": ["Every transition is moved up by 1.26 eV, which makes the least direct gap 8.99 eV, as in HSE06. That is also its band gap, to within 0.02 eV.", "The transition across r²SCAN's least direct gap, at Γ, is forbidden or nearly so: its Kane energy 2|p|²/m is under 0.01 eV. The first transition at that point whose mean Kane energy is 1 eV or more lies 0.16 eV higher.", "Some polarisation reaches 1 per μm at 9.17 eV, and at 9.48 eV all of them do, a spread of 0.31 eV. By axis, it is first reached at 9.17 eV across c and 9.48 eV along c.", "Up to 16 eV, the mean ε₂, smoothed by 0.1 eV, has a peak of 3.1 at 14.8 eV.", "Spin–orbit coupling, which is left out, narrows the least direct gap by 0.12 eV, and may move the onsets by as much."]}, "run_times": {"this_property": ["HSE06 single point with band energies (18 atoms, 25 k-points, bands at 3 k-points): 15 s on 16 vCPUs (AMD EPYC).", "r²SCAN single point with independent-particle optics, 2 runs (18 atoms, 4×4×4 k-mesh): 21 s (1 k-point for the optics, 47 empty bands) and 15 min (71 empty bands, k·p interpolation between the k-points) on 4 vCPUs (Intel Xeon).", "Together these used 66 vCPU-minutes."]}}